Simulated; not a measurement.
{"step": "SiBr* → Br* + Si*", "face": "HfSi(210)", "about": "Part of a network of reactions for the thermal atomic layer deposition of HfSi on itself. The slab was cut from the crystal at rev-vdW-DF2's lattice (a = 6.878, b = 3.778, c = 5.234 Å), and is 6.0 Å thick, with its lowest 42% of atoms held and Si outermost. In rev-vdW-DF2 it had the lowest surface energy of 39 endings of 9 low-index faces that aren't polar, each in its smallest cell, at chemical potentials midway between those of the film's equilibria with its two neighbouring solids. In rev-vdW-DF2's tests of this slab with Cl, CO and an adatom, a finer k-mesh than the energies' moved an energy of adsorption by up to 0.004 eV (0.2%), a wider cell (where the site was the same) by 0.009 eV (0.5%), and more held layers by 0.07 eV (4.1%), where the percentages are of those energies' mean size.", "method": "Plane-wave PAW DFT in our DFT code. rev-vdW-DF2 made the structures and vibrations, from starts that learned potentials proposed, and r²SCAN+rVV10, optB88-vdW and RPBE are single points on those structures. optB88-vdW is close kin to rev-vdW-DF2, so their agreement shows little, and RPBE has no dispersion, so it binds large fragments too weakly. A star marks what is adsorbed. Each fragment is alone in its cell on a clean face, where a film that grows is crowded and rough. Energies are electronic, with no zero-point energy unless they say so. The slab is Hf24Si24, with its lowest 20 atoms held, in a cell of 1.07 nm² by 22.5 Å, with a dipole correction. Its k-mesh is 2×2 shifted for structures and 3×3 for energies, which are extrapolated from a Gaussian smearing of 0.2 eV. Each energy had a search for lower electronic states. rev-vdW-DF2's also tested for a magnet, and the other methods have spin only where it found one. Wavenumbers are with the slab held still, so by the reduced mass the stretch of a bond to one of its atoms is too low, by up to about half where that atom is much the lighter. Reactants and products are each at their lowest found, and apart, from runs that aren't among those timed here. Atoms count as bonded within 1.22 times the sum of their covalent radii plus 0.1 Å, and hollows of different stacking aren't told apart.", "search": "The learned potential PET-MAD began 18 scans and 40 guesses with the bonds half made, and refined the lowest, which it also tried at 24 other places. Another learned potential climbed from 32 copies of the lowest tops. DFT tried 3 of the lowest paths, and a lower one may exist. Moves between sites and conformers are taken to be faster than the step. One calculator jumped between all these structures, which is the likely cause of any warning on its trajectory's energy.", "known_errors": ["Against 15 barriers of small molecules on Ru, Rh, Ir and NiAl, derived from measurements (three are those of functionals that match molecular beams, one of them RPBE), the mean absolute error was 0.41 eV (46% of the mean size) in rev-vdW-DF2, 0.50 (55%) in r²SCAN+rVV10, 0.35 (39%) in optB88-vdW and 0.16 (18%) in RPBE. On average rev-vdW-DF2 put the 7 from the gas 0.56 eV (77%) too low, the 5 splittings on the surface 0.29 eV (31%) too low and the 3 recombinations 0.28 eV (22%) too high. In rev-vdW-DF2, 29 differences between them of over 0.2 eV (0.87 on average) were 58% off, and 86% had the right sign. So rev-vdW-DF2 missed our pass mark (0.2 eV and 25%, with differences under 50% off and 85% right in sign). RPBE met it. Trends between faces are barely tested. No measured case had a halogen, a precursor or a large ligand, or was on Mo or a silicide.", "A random 162 steps were searched again on PET-MAD alone, about three times as hard and from another seed. In rev-vdW-DF2 its top was over 0.1 eV lower (about 14% of a typical barrier) in 24, and that much higher in 11. Only 10 of the lower ones were converged saddles that lead to the products, and those were at most 0.5 eV lower.", "As a test of the program alone, VASP made r²SCAN+rVV10 single points on the same structures for 1099 steps of smaller fragments without spin. Its barriers differed from our DFT code's by a mean 0.004 eV (0.6% of their mean size), and by at most 0.03."], "outcome": "The top is a saddle that was converged on DFT's forces, with a negative curvature along its mode. DFT relaxations from its two sides gave the structures before and after it. Those could stop at 0.05 eV/Å, so either may be a shelf and no true minimum.", "top_above_the_reactants_eV": {"rev-vdW-DF2": 0.1, "r²SCAN+rVV10": 0.12, "optB88-vdW": 0.12, "RPBE": 0.14, "range": "0.04 eV, 33% of their mean size (0.02 eV without RPBE)"}, "reaction_energy_eV": {"rev-vdW-DF2": -0.42, "r²SCAN+rVV10": -0.54, "optB88-vdW": -0.4, "RPBE": -0.5, "range": "0.14 eV, 30% of their mean size (0.14 eV without RPBE)", "signs": "agree"}, "rates": {"about": "By transition-state theory, at kT/h over the highest in free energy of the top and the two sides, with no tunnelling, diffusion or count of equivalent paths. Where two fragments meet, a constant is per site, and is to be multiplied by both coverages. The adsorbate's atoms vibrate harmonically on a rigid slab, with imaginary modes and those under 50 cm⁻¹ raised to that, which understates the entropy of what is loosely bound.", "°C": [200, 300, 400], "forward": {"rev-vdW-DF2_zero_point_change_to_the_top_eV": -0.01, "rev-vdW-DF2_prefactor_over_the_top_at_300_°C_per_s": "3.8e+12", "log10_rate_constant_per_s": {"rev-vdW-DF2": [11.6, 11.8, 11.9], "r²SCAN+rVV10": [11.4, 11.6, 11.8], "optB88-vdW": [11.4, 11.6, 11.8], "RPBE": [11.2, 11.4, 11.6], "range": [0.4, 0.4, 0.3], "range_without_RPBE": [0.2, 0.2, 0.1]}}, "backward": {"rev-vdW-DF2_zero_point_change_to_the_top_eV": -0.01, "rev-vdW-DF2_prefactor_over_the_top_at_300_°C_per_s": "2.0e+12", "log10_rate_constant_per_s": {"rev-vdW-DF2": [6.9, 7.8, 8.5], "r²SCAN+rVV10": [5.4, 6.6, 7.5], "optB88-vdW": [6.8, 7.8, 8.5], "RPBE": [5.6, 6.8, 7.6], "range": [1.5, 1.2, 1.0], "range_without_RPBE": [1.5, 1.2, 1.0]}}}, "in_rev-vdW-DF2": {"apart": {"SiBr*": "Si to 2 Hf and 1 Si; Br to 1 Hf", "Br*": "Br to 1 Hf", "Si*": "Si to 3 Hf and 2 Si"}, "along_the_path": {"before": {"eV_against_the_top_on_the_structures_mesh": -0.01, "parting_Si1–Br2_Å": 2.58, "bonded": "Si to 3 Hf and 1 Si; Br to 1 Hf"}, "top": {"eV_against_the_top_on_the_structures_mesh": 0.0, "parting_Si1–Br2_Å": 2.85, "bonded": "Si to 3 Hf and 1 Si; Br to 1 Hf"}, "after": {"eV_against_the_top_on_the_structures_mesh": -0.11, "parting_Si1–Br2_Å": 3.91, "bonded": "Si to 2 Hf and 2 Si; Br to 1 Hf"}}, "at_the_top": {"bonds_to_the_slab_Å": {"Si1–Si(s)": [2.53], "Si1–Hf(s)": [2.62, 2.76, 3.36], "Br2–Hf(s)": [2.65]}, "own_bonds_Å": {"Si1–Br2": 2.85}, "bader_charge_e": -0.79, "bader_charges_e": {"Si1": -0.23, "Br2": -0.56}, "work_function_eV": {"clean": 4.4, "with_it": 4.85}, "d_band_centre_of_the_bonded_atoms_when_clean_eV": 1.4, "largest_move_of_a_slab_atom_Å": 0.27, "wavenumbers_cm-1": "17i 49 83 160 188 270", "structure_Å": "Si1 0.00 0.00 1.21; Br2 0.08 -2.61 2.33; Si(s) -0.91 -1.05 -0.90; Hf(s) 1.56 0.20 -0.88; Hf(s) 0.83 -2.94 -0.18; Hf(s) -1.54 1.63 -0.40"}}, "run_times": ["a search for a fragment's poses with the learned potential PET-MAD (50 atoms): 83 s on 16 vCPUs (AMD EPYC).", "a search for a step's saddles with the learned potential PET-MAD (50 atoms): 339 s on 16 vCPUs (Intel Xeon).", "rev-vdW-DF2 search for a saddle and its ends in our DFT code, with the learned potential PET-MAD choosing the steps (50 atoms): 602 s on 16 vCPUs (AMD EPYC).", "rev-vdW-DF2 relaxation of a slab in our DFT code (48 atoms): 69 s on 16 vCPUs (Intel Xeon).", "rev-vdW-DF2 single point on a slab in our DFT code, with a search for lower electronic states, 3 runs (48 to 50 atoms): 25 to 302 s each on 16 vCPUs (Intel Xeon).", "r²SCAN+rVV10 single point on a slab in our DFT code, with a search for lower electronic states, 2 runs (48 to 50 atoms): 90 to 159 s each on 16 vCPUs (AMD EPYC, Intel Xeon).", "optB88-vdW single point on a slab in our DFT code, with a search for lower electronic states, 2 runs (48 to 50 atoms): 24 to 50 s each on 16 vCPUs (AMD EPYC).", "RPBE single point on a slab in our DFT code, with a search for lower electronic states, 2 runs (48 to 50 atoms): 19 to 24 s each on 16 vCPUs (AMD EPYC).", "searches for saddles and their ends with a learned potential, and not DFT (50 atoms): 5 s on one shared H100.", "rev-vdW-DF2 force constants of an adsorbate by finite differences in our DFT code (50 atoms): 245 s on 16 vCPUs (AMD EPYC)."]}